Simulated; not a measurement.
{"material": "amorphous Hf₀.₆Sc₀.₄O₁.₈ on InP", "family": "amorphous insulators on silicon, germanium and other cubic channels", "design": {"channel": "InP", "host": "Hf", "guest": "Sc", "share": 0.4, "nitrogen": 0}, "what": "one cell of amorphous Hf₀.₆Sc₀.₄O₁.₈", "formula": "Hf21Sc14O63", "method": "Quenched from the melt with the learned potential PET-MAD, which also gave the vibrations, and relaxed with its cell in r²SCAN (our DFT code). The gap with vibrations is from one snapshot, so its difference from the gap at rest is noisy. A gap is at Γ. It passes over one filled level for every 20 anions, and up to as many empty ones that are spread over fewer than ten atoms. The optical permittivity is from r²SCAN in VASP.", "check_against_measurements": {"summary": "This method failed its check, against internal photoemission from one group on 12 channels and photoemission from seven groups on silicon. Between channels, a change in the insulator's conduction edge over the channel's valence edge was 0.68 eV off (root mean square), where 0.5 was allowed and predicting no change gives 0.70. A change of insulator was 0.69 eV off for electrons, against 0.64, and 0.87 for holes, against 0.92. Without silica, both were about twice as far off as predicting no change. Against internal photoemission, the conduction edges of insulators other than silica lay 0.5 eV too low on silicon, on average, and 0.5 eV too high on germanium. Barriers for holes were 0.7 eV too high on average, and Al₂O₃'s and HfO₂'s on silicon 0.9 to 2.3 eV too high. Nine of the alloy channels weren't compared, SiGe among them. The channel's gap, which the barrier for electrons subtracts, is unchecked, as are the density, the permittivity and the bonds.", "properties": {}}, "caveats": ["By our own rule, a cell is partly crystallised if its cations' strongest Bragg peak is over half a perfect crystal's. Glassy ones have 0.15 to 0.4 of it, and some lie between.", "The hybrid's gaps of these glasses can miss those of real films by about 2 eV either way. Silica's is 9.9 eV against a measured 8.9 (Afanas'ev and Stesmans, 2000)."], "quench_ps": 14.4, "partly_crystallised": false, "density_g_cm3": 7.132, "optical_permittivity_zz": 4.171, "gap_ev": {"r2scan": 4.487, "hse06": 5.639, "dielectric_dependent_pbe0": 6.298, "dielectric_dependent_pbe0_with_vibrations": 6.001}, "cations": {"Hf": {"anions_around": 6.143, "median_bond_angstrom": 2.092}, "Sc": {"anions_around": 6.0, "median_bond_angstrom": 2.116}}, "largest_force_left_ev_angstrom": 0.021, "structure_from_learned_potential": {"lattice_angstrom": [[10.79, 0.0, 0.0], [0.0, 10.79, 0.0], [0.0, 0.0, 10.79]], "sites_fractional": [["O", 0.0832, 0.1289, 0.9461], ["Hf", 0.3942, 0.8669, 0.2491], ["Hf", 0.4205, 0.3486, 0.8135], ["O", 0.5394, 0.3907, 0.9728], ["Hf", 0.8499, 0.8791, 0.4886], ["Hf", 0.614, 0.6493, 0.1764], ["O", 0.053, 0.4088, 0.8871], ["O", 0.8039, 0.3052, 0.3489], ["Sc", 0.6305, 0.3866, 0.5733], ["O", 0.2225, 0.61, 0.9631], ["O", 0.4041, 0.0226, 0.127], ["O", 0.4593, 0.5417, 0.8033], ["O", 0.4805, 0.5212, 0.505], ["O", 0.508, 0.8773, 0.8741], ["Sc", 0.3874, 0.7175, 0.9244], ["Sc", 0.6346, 0.544, 0.8703], ["O", 0.3027, 0.0436, 0.7735], ["O", 0.7117, 0.7049, 0.8104], ["O", 0.5121, 0.7443, 0.6249], ["Hf", 0.6157, 0.0571, 0.4408], ["O", 0.6639, 0.8638, 0.4606], ["Hf", 0.3604, 0.0616, 0.5969], ["O", 0.7921, 0.4288, 0.8876], ["O", 0.9233, 0.051, 0.1249], ["O", 0.7233, 0.3013, 0.1082], ["O", 0.3675, 0.2484, 0.6572], ["O", 0.244, 0.6303, 0.5264], ["O", 0.8051, 0.8656, 0.6675], ["O", 0.0005, 0.1604, 0.3286], ["Hf", 0.1888, 0.6831, 0.1303], ["O", 0.208, 0.2656, 0.183], ["Hf", 0.3187, 0.1439, 0.2751], ["O", 0.7161, 0.0802, 0.9991], ["Hf", 0.4045, 0.0135, 0.9362], ["O", 0.2173, 0.9836, 0.2567], ["O", 0.0382, 0.5668, 0.1508], ["O", 0.5392, 0.0202, 0.6178], ["Sc", 0.1051, 0.4208, 0.2622], ["Hf", 0.0329, 0.9723, 0.2635], ["O", 0.0467, 0.2535, 0.6053], ["O", 0.0017, 0.9362, 0.8179], ["Sc", 0.8675, 0.2213, 0.1959], ["Hf", 0.1326, 0.2857, 0.0053], ["O", 0.9656, 0.5039, 0.3588], ["Sc", 0.4089, 0.4023, 0.1121], ["Sc", 0.6149, 0.8569, 0.7217], ["O", 0.7954, 0.6152, 0.1143], ["Hf", 0.6037, 0.6775, 0.474], ["O", 0.266, 0.88, 0.9422], ["O", 0.8303, 0.8764, 0.9755], ["Sc", 0.8925, 0.5332, 0.5257], ["Sc", 0.9155, 0.4997, 0.0123], ["O", 0.2433, 0.7476, 0.3243], ["O", 0.2573, 0.4506, 0.712], ["O", 0.4998, 0.1733, 0.8866], ["O", 0.8505, 0.8738, 0.2828], ["Sc", 0.338, 0.574, 0.3732], ["Hf", 0.1381, 0.7791, 0.51], ["O", 0.8413, 0.1948, 0.8324], ["Sc", 0.1841, 0.8911, 0.7789], ["O", 0.2767, 0.714, 0.7639], ["O", 0.5874, 0.2429, 0.4554], ["Sc", 0.3818, 0.6094, 0.6513], ["O", 0.0445, 0.7968, 0.1834], ["Hf", 0.1279, 0.5849, 0.7913], ["O", 0.3046, 0.3344, 0.9602], ["Hf", 0.905, 0.2156, 0.4797], ["Hf", 0.2144, 0.3239, 0.5701], ["O", 0.5922, 0.8439, 0.1749], ["Hf", 0.9128, 0.0516, 0.9299], ["Hf", 0.6732, 0.2539, 0.9302], ["Hf", 0.7352, 0.9543, 0.1391], ["O", 0.0294, 0.9352, 0.4475], ["O", 0.9858, 0.341, 0.1161], ["O", 0.8028, 0.0669, 0.5047], ["O", 0.821, 0.3485, 0.5896], ["Hf", 0.9109, 0.6682, 0.2608], ["O", 0.3634, 0.7511, 0.1116], ["O", 0.7138, 0.5605, 0.57], ["Sc", 0.6253, 0.3113, 0.2708], ["O", 0.5438, 0.4816, 0.2295], ["O", 0.6042, 0.3511, 0.7477], ["O", 0.5476, 0.636, 0.0069], ["O", 0.219, 0.4155, 0.4142], ["Hf", 0.8838, 0.7809, 0.8231], ["O", 0.7336, 0.6484, 0.3369], ["O", 0.9495, 0.7145, 0.4605], ["O", 0.4551, 0.2572, 0.2172], ["O", 0.2456, 0.9096, 0.5836], ["O", 0.2705, 0.1693, 0.4598], ["O", 0.9772, 0.6402, 0.8988], ["O", 0.44, 0.0101, 0.3819], ["Sc", 0.9209, 0.3507, 0.7546], ["O", 0.6902, 0.0889, 0.2643], ["O", 0.0013, 0.5042, 0.6679], ["O", 0.2697, 0.5196, 0.202], ["O", 0.061, 0.7479, 0.6873], ["O", 0.4823, 0.7047, 0.3307]]}, "structure_after_r2scan": {"lattice_angstrom": [[10.737, 0.054, 0.134], [0.054, 10.771, 0.048], [0.134, 0.048, 10.844]], "sites_fractional": [["O", 0.0854, 0.1299, 0.9461], ["Hf", 0.3919, 0.867, 0.2469], ["Hf", 0.4206, 0.3468, 0.8127], ["O", 0.5373, 0.3896, 0.9723], ["Hf", 0.85, 0.8805, 0.4916], ["Hf", 0.6113, 0.6499, 0.1738], ["O", 0.0522, 0.4082, 0.8873], ["O", 0.8011, 0.3055, 0.3507], ["Sc", 0.633, 0.3865, 0.5713], ["O", 0.2238, 0.6082, 0.9629], ["O", 0.4023, 0.0231, 0.1236], ["O", 0.4578, 0.5421, 0.8053], ["O", 0.4823, 0.519, 0.5043], ["O", 0.5076, 0.8756, 0.8718], ["Sc", 0.3901, 0.7138, 0.923], ["Sc", 0.6355, 0.5428, 0.8638], ["O", 0.3022, 0.04, 0.7742], ["O", 0.7152, 0.7046, 0.8065], ["O", 0.5119, 0.7423, 0.6265], ["Hf", 0.6151, 0.0584, 0.4385], ["O", 0.6655, 0.8623, 0.4651], ["Hf", 0.3582, 0.0609, 0.5974], ["O", 0.7925, 0.4289, 0.8879], ["O", 0.9258, 0.0497, 0.1249], ["O", 0.7235, 0.307, 0.1096], ["O", 0.3652, 0.2457, 0.66], ["O", 0.2463, 0.6301, 0.5283], ["O", 0.8067, 0.8733, 0.6706], ["O", 0.0011, 0.1612, 0.3257], ["Hf", 0.1894, 0.6824, 0.1277], ["O", 0.2117, 0.2679, 0.1816], ["Hf", 0.3194, 0.1438, 0.2758], ["O", 0.7188, 0.084, 0.0057], ["Hf", 0.4022, 0.0113, 0.9345], ["O", 0.218, 0.9842, 0.2578], ["O", 0.037, 0.567, 0.1502], ["O", 0.5369, 0.0187, 0.6151], ["Sc", 0.1048, 0.4211, 0.2624], ["Hf", 0.0333, 0.9714, 0.263], ["O", 0.048, 0.2525, 0.6026], ["O", 0.0028, 0.9378, 0.8169], ["Sc", 0.8634, 0.2193, 0.1975], ["Hf", 0.1313, 0.2858, 0.0062], ["O", 0.9642, 0.504, 0.3603], ["Sc", 0.4042, 0.3992, 0.1118], ["Sc", 0.6152, 0.8569, 0.7167], ["O", 0.7961, 0.6189, 0.1154], ["Hf", 0.6021, 0.678, 0.4721], ["O", 0.264, 0.8763, 0.945], ["O", 0.8303, 0.8775, 0.976], ["Sc", 0.8944, 0.535, 0.5294], ["Sc", 0.9128, 0.4989, 0.0154], ["O", 0.24, 0.7473, 0.3262], ["O", 0.2588, 0.4502, 0.7122], ["O", 0.5003, 0.1715, 0.8865], ["O", 0.8503, 0.8734, 0.285], ["Sc", 0.3384, 0.5729, 0.3723], ["Hf", 0.1395, 0.7793, 0.5091], ["O", 0.8419, 0.1946, 0.8327], ["Sc", 0.185, 0.8885, 0.7796], ["O", 0.2766, 0.7138, 0.7647], ["O", 0.5842, 0.2427, 0.4556], ["Sc", 0.3824, 0.6078, 0.6516], ["O", 0.0458, 0.7975, 0.1831], ["Hf", 0.1273, 0.5837, 0.7924], ["O", 0.3034, 0.3351, 0.9595], ["Hf", 0.9061, 0.2165, 0.4782], ["Hf", 0.2153, 0.3255, 0.5709], ["O", 0.5921, 0.8445, 0.1739], ["Hf", 0.9151, 0.0527, 0.9306], ["Hf", 0.6723, 0.2541, 0.9333], ["Hf", 0.7377, 0.9526, 0.1408], ["O", 0.0299, 0.9353, 0.4464], ["O", 0.9849, 0.3414, 0.1184], ["O", 0.8024, 0.0687, 0.5013], ["O", 0.8238, 0.3505, 0.5898], ["Hf", 0.9094, 0.6689, 0.2617], ["O", 0.367, 0.7473, 0.1124], ["O", 0.7133, 0.5624, 0.5696], ["Sc", 0.622, 0.3163, 0.2716], ["O", 0.5343, 0.4839, 0.2282], ["O", 0.6059, 0.3529, 0.7464], ["O", 0.5539, 0.6365, 0.0033], ["O", 0.2178, 0.4161, 0.4144], ["Hf", 0.8845, 0.7825, 0.8231], ["O", 0.7303, 0.6465, 0.3338], ["O", 0.9484, 0.7146, 0.4629], ["O", 0.4573, 0.2551, 0.2168], ["O", 0.2441, 0.9093, 0.5833], ["O", 0.2737, 0.1713, 0.4604], ["O", 0.9758, 0.6403, 0.901], ["O", 0.4427, 0.0087, 0.3766], ["Sc", 0.9215, 0.3506, 0.7554], ["O", 0.694, 0.09, 0.2637], ["O", 0.0042, 0.5033, 0.669], ["O", 0.2684, 0.5205, 0.2028], ["O", 0.0594, 0.7463, 0.6888], ["O", 0.4805, 0.7068, 0.3324]]}, "run_times": ["r²SCAN and HSE06 on the channel's crystal in our DFT code (8 atoms): 28 s on 16 vCPUs (AMD EPYC).", "melt, quench and vibrations of the glass with PET-MAD, 6 runs (98 atoms): 1,134 to 1,281 s each on 4 vCPUs (Intel Xeon).", "r²SCAN relaxation of the glass in our DFT code, 6 runs (98 atoms): 154 to 332 s each on 16 vCPUs (AMD EPYC, Intel Xeon).", "levels of the glass in our DFT code, once with HSE06 and twice with dielectric-dependent PBE0, 6 runs (98 atoms): 350 to 711 s each on 16 vCPUs (AMD EPYC, Intel Xeon).", "melt and quench of the insulator on the channel with PET-MAD, 10 runs (240 atoms): 952 to 1,344 s each on 16 vCPUs (AMD EPYC, Intel Xeon).", "r²SCAN relaxation of the stack in our DFT code, 10 runs (240 atoms): 275 to 508 s each on 16 vCPUs (AMD EPYC, Intel Xeon)."]}